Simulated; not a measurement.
{"formula": "Pb2OClF", "space_group": "Cmme", "property": "electric field gradients and quadrupole couplings", "method": {"name": "r²SCAN", "program": "dft", "known_error": "In our tests on 74 crystals, 83 quadrupole couplings of various elements lay typically 10% from the measured ones, and within 25% four times in five, though small ones can be far off."}, "notes": ["The gradients are for atoms at rest. Vzz is the tensor's principal value of largest size. A coupling is the size of eQVzz/h, for the isotope's tabulated quadrupole moment Q (Stone, IAEA, INDC(NDS)-0833, 2021).", "Spin–orbit coupling is left out, which can move the gradients at and beside Pb. In our tests it moved some heavy elements' by next to nothing, and Bi's in Bi₂Se₃ by over half.", "We haven't compared a gradient at Pb with measurement, so the known error doesn't cover it.", "The remaining notes are on the crystal's structure and ground state.", "The gap in r²SCAN is typically 20 to 30% too narrow, by our tests.", "With spin–orbit coupling a gap in r²SCAN is usually too narrow, so it needn't be nearer the real one than the gap without."], "structure": {"cell": {"a": 5.757, "b": 12.635, "c": 5.784}, "sites": [["Pb", "8m", 0, 0.1025, 0.2204], ["O", "4a", 0.25, 0, 0], ["Cl", "4g", 0, 0.25, 0.7845], ["F", "4b", 0.25, 0, 0.5]], "relaxed_in": "r²SCAN", "starting_structure": "a measured one from the Crystallography Open Database"}, "values": {"sites": {"Pb": {"Vzz_1e21_V_per_m2": -38.7, "asymmetry": 0.78}, "O": {"Vzz_1e21_V_per_m2": 0.72, "asymmetry": 0.47, "isotope": "17O", "quadrupole_coupling_size_MHz": 0.444, "highest_NQR_line_MHz": 0.128}, "Cl": {"Vzz_1e21_V_per_m2": -0.94, "asymmetry": 0.18, "Vzz_axis": "along a", "isotope": "35Cl", "quadrupole_coupling_size_MHz": 1.86, "highest_NQR_line_MHz": 0.933}, "F": {"Vzz_1e21_V_per_m2": -0.99, "asymmetry": 0.38}}}, "ground_state": {"method": "r²SCAN", "program": "dft", "energy_above_hull_meV_per_atom": 0, "magnetic_order": "none"}, "notes_on_the_results": {"notes": ["By Löwdin's projections, Cl's p orbital along the axis of Vzz holds 1.86 electrons, and the two across it 1.84 each on average. These counts move charge from anions to cations, so they compare only between sites with like neighbours, and to about 0.03 electron. In our tests an imbalance of under 0.2 electron followed the gradient poorly."]}, "run_times": {"this_property": ["r²SCAN single point with electric field gradients (10 atoms, 200 k-points): 12 s on 4 vCPUs (AMD EPYC).", "r²SCAN single point (10 atoms, 200 k-points): 13 s on 4 vCPUs (AMD EPYC).", "Together these used 1.7 vCPU-minutes."]}}